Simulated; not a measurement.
{"formula": "K2(OH)Cl", "space_group": "P2_1/m", "property": "electric field gradients and quadrupole couplings", "method": {"name": "r²SCAN", "program": "dft", "known_error": "In our tests on 74 crystals, 83 quadrupole couplings of various elements lay typically 10% from the measured ones, and within 25% four times in five, though small ones can be far off."}, "notes": ["The gradients are for atoms at rest. Vzz is the tensor's principal value of largest size. A coupling is the size of eQVzz/h, for the isotope's tabulated quadrupole moment Q (Stone, IAEA, INDC(NDS)-0833, 2021). A site's number counts its element's sites in the structure's order.", "Our tests had no ²H. Where water or a CH₃, NH₃ or NH₄ group turns, a measured coupling is an average, and can be far smaller.", "The remaining notes are on the crystal's structure and ground state.", "The gap in r²SCAN is typically 20 to 30% too narrow, by our tests."], "caution": "Some of these results are doubtful; see the notes after them.", "values": {"sites": {"K1": {"Vzz_1e21_V_per_m2": 0.72, "asymmetry": 0.96, "isotope": "39K", "quadrupole_coupling_size_MHz": 1.04, "highest_NQR_line_MHz": 0.597}, "K2": {"Vzz_1e21_V_per_m2": 2.43, "asymmetry": 0.52, "isotope": "39K", "quadrupole_coupling_size_MHz": 3.55, "highest_NQR_line_MHz": 1.85}, "O": {"Vzz_1e21_V_per_m2": 14.4, "asymmetry": 0.06, "isotope": "17O", "quadrupole_coupling_size_MHz": 8.91, "highest_NQR_line_MHz": 2.67}, "H": {"Vzz_1e21_V_per_m2": 4.61, "asymmetry": 0.01, "isotope": "2H", "quadrupole_coupling_size_MHz": 0.319, "highest_NQR_line_MHz": 0.239}, "Cl": {"Vzz_1e21_V_per_m2": -0.63, "asymmetry": 0.18, "Vzz_axis": "along b", "isotope": "35Cl", "quadrupole_coupling_size_MHz": 1.24, "highest_NQR_line_MHz": 0.622}}}, "structure": {"cell": {"a": 6.401, "b": 4.204, "c": 8.165, "beta": 107.49}, "sites": [["K", "2e", 0.2181, 0.25, 0.46], ["K", "2e", 0.2109, 0.25, 0.891], ["O", "2e", 0.8035, 0.25, 0.326], ["H", "2e", 0.6457, 0.25, 0.2843], ["Cl", "2e", 0.6847, 0.25, 0.8032]], "relaxed_in": "r²SCAN", "starting_structure": "a calculated one, made by putting other elements into a structure from the Materials Project or the Crystallography Open Database and relaxing it with the learned potential PET-OMat"}, "ground_state": {"method": "r²SCAN", "program": "dft", "energy_above_hull_meV_per_atom": 8, "magnetic_order": "none"}, "notes_on_the_results": {"notes": ["By Löwdin's projections, Cl's p orbital along the axis of Vzz holds 1.93 electrons, and the two across it 1.93 each on average. These counts move charge from anions to cations, so they compare only between sites with like neighbours, and to about 0.03 electron. In our tests an imbalance of under 0.2 electron followed the gradient poorly.", "Where the asymmetry is near 1, Vzz's sign and axis say little."]}, "run_times": {"this_property": ["r²SCAN single point with electric field gradients (10 atoms, 180 k-points): 17 s on 4 vCPUs (Intel Xeon).", "r²SCAN single point (10 atoms, 180 k-points): 33 s on 4 vCPUs (Intel Xeon).", "Together these used 3.3 vCPU-minutes."]}}